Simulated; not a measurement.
{"formula": "YMgPd2In4", "space_group": "Amm2", "property": "plasma frequency and Fermi velocity", "method": {"name": "r²SCAN", "program": "The DFT code and BoltzTraP2 26.3.1", "known_error": "In our tests on 28 metals, its plasma frequencies missed the measured ones by 13% in the median and were mostly too high, most of all in the magnets Fe and FeSn, at 1.7 and 2.6 times the measured."}, "notes": ["BoltzTraP2 interpolated the bands from 1400 irreducible k-points. The sums over the Fermi surface are at 300 K, without spin–orbit coupling. The plasma frequency is Drude's, unscreened. All electrons are taken to have one mean free path λ, which isn't calculated. Correlations that make electrons heavier are left out."], "values": {"plasma_frequency_eV": 4.42, "rms_fermi_velocity_1e5_m_per_s": 6.74, "resistivity_times_mean_free_path_1e-16_ohm_m2": 18.1, "lowest_plasma_frequency_eV": 3.7, "highest_plasma_frequency_eV": 4.97, "resistivity_times_mean_free_path_along_best_axis_1e-16_ohm_m2": 15.0, "resistivity_times_mean_free_path_along_worst_axis_1e-16_ohm_m2": 24.1}, "structure": {"cell": {"a": 7.628, "b": 4.39, "c": 10.251}, "sites": [["Y", "2a", 0, 0, 0], ["Mg", "2b", 0.5, 0, 0.1362], ["Pd", "2a", 0, 0, 0.2833], ["Pd", "2b", 0.5, 0, 0.8598], ["In", "4c", 0.2058, 0, 0.708], ["In", "4c", 0.3037, 0, 0.4271]], "relaxed_in": "r²SCAN", "starting_structure": "a calculated one from the Open Quantum Materials Database"}, "ground_state": {"method": "r²SCAN", "program": "dft", "energy_above_hull_meV_per_atom": 29, "magnetic_order": "none"}, "notes_on_the_results": {"notes": ["The plasma frequency is 4.97 eV along b, 4.48 along c and 3.70 along a, with a root mean square of 4.42. On their own k-mesh, these sums have 0.35 states per eV and atom at the Fermi level.", "The resistivity times λ is 15.0 × 10⁻¹⁶ Ω m² along b, 17.5 along c and 24.1 along a, with a harmonic mean of 18.1."]}, "run_times": {"this_property": ["r²SCAN single point with band energies (8 atoms, 288 k-points, bands at 90 k-points): 30 s on 4 vCPUs (AMD EPYC).", "r²SCAN single point with band energies, 6 runs (8 atoms, 288 k-points): from 15 s (bands at 228 k-points) to 38 s (bands at 1,400 k-points) on 16 vCPUs (AMD EPYC), summing to 2.2 min.", "BoltzTraP2, band interpolation and Boltzmann transport, 4 runs (8 atoms): from 7 s (5 bands, 90 irreducible k-points) to 18 s (6 bands, 1,400 irreducible k-points) on 4 vCPUs (AMD EPYC), summing to 44 s.", "Together these used 40 vCPU-minutes."]}}